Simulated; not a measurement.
{"material": "amorphous Si₇₅La₁₁Mg₈K₆ oxide", "nominal_atomic_percent": {"K": 2.16, "La": 3.96, "Mg": 2.88, "O": 63.96, "Si": 27.03}, "how_its_cells_were_made": "The learned potential PET-MAD-S 1.6 cooled 6 melts of about 100 atoms (starting temperature 3900 to 4400 K) at 85 to 97 K/ps, with its pressure corrected to DFT's, to 45% of their starting temperature, and then to 300 K in a few ps. VASP, in r²SCAN+rVV10 without spin, then relaxed each glass's atoms and volume at 0 K. Springs kept the hot anions from pairing. So fast a quench leaves more disorder than a real glass has, and the composition may really crystallise or unmix.", "cell": "Number 3 of 6. One cell's values scatter about the glass's.", "atoms_in_the_cell": {"K": 2, "La": 4, "Mg": 3, "O": 64, "Si": 27}, "structure": {"method": "A learned potential's quench, last relaxed in r²SCAN+rVV10 by our DFT code.", "cubic_cell_side_angstrom": 11.225, "positions_angstrom": {"K": [[10.7, 10.57, 2.0], [4.37, 3.62, 1.16]], "La": [[1.53, 0.07, 8.58], [3.35, 6.98, 8.28], [8.14, 2.63, 6.76], [2.54, 3.71, 6.54]], "Mg": [[9.61, 6.73, 1.56], [0.71, 7.67, 5.46], [5.86, 6.83, 11.21]], "O": [[2.14, 2.32, 8.59], [5.28, 5.88, 9.63], [5.0, 8.45, 10.52], [4.31, 8.06, 4.66], [4.53, 4.9, 7.41], [8.75, 7.72, 3.29], [2.92, 6.3, 3.26], [10.49, 9.29, 8.74], [1.6, 0.85, 0.29], [1.01, 2.9, 5.17], [5.1, 10.37, 3.74], [4.19, 3.48, 9.69], [1.04, 7.77, 7.38], [1.67, 9.6, 0.61], [11.1, 2.7, 1.3], [7.75, 6.46, 7.98], [1.0, 9.33, 4.51], [8.18, 9.61, 1.63], [3.51, 0.08, 1.86], [6.38, 3.45, 4.96], [8.51, 2.37, 9.61], [8.67, 4.95, 9.85], [8.83, 0.34, 0.05], [2.59, 0.32, 4.28], [10.06, 2.91, 3.67], [10.15, 6.85, 5.35], [6.21, 8.26, 2.78], [3.5, 9.41, 7.73], [6.78, 3.81, 0.05], [2.27, 2.29, 2.32], [8.14, 9.01, 7.56], [7.62, 10.0, 4.2], [7.5, 7.56, 5.58], [10.26, 6.65, 8.77], [6.52, 1.05, 4.96], [9.91, 1.78, 6.01], [8.25, 9.24, 10.22], [1.19, 11.19, 6.48], [9.3, 4.44, 7.35], [7.72, 6.14, 1.0], [6.6, 3.7, 8.67], [2.74, 6.26, 5.85], [5.79, 10.24, 6.26], [4.32, 2.23, 6.11], [2.14, 4.92, 8.84], [4.54, 6.18, 1.19], [0.07, 0.6, 4.15], [7.94, 5.42, 4.39], [3.71, 8.54, 2.16], [10.75, 8.07, 0.79], [2.0, 6.99, 0.89], [6.39, 4.43, 2.55], [6.27, 10.66, 0.12], [3.68, 10.77, 10.54], [4.54, 2.0, 3.47], [2.01, 3.39, 11.11], [8.73, 0.06, 8.65], [8.71, 3.6, 1.6], [10.92, 1.06, 9.68], [5.69, 8.04, 7.51], [5.66, 10.42, 8.83], [1.16, 7.93, 9.88], [5.12, 5.63, 4.56], [10.58, 5.24, 2.28]], "Si": [[6.28, 10.69, 4.82], [3.19, 1.15, 3.06], [7.47, 4.59, 1.34], [1.21, 10.86, 4.9], [2.54, 3.55, 9.57], [10.92, 2.08, 4.78], [3.76, 6.52, 4.63], [7.67, 8.91, 2.99], [6.45, 4.84, 4.11], [1.02, 8.11, 0.29], [5.15, 4.52, 8.82], [8.9, 9.68, 8.79], [7.84, 10.28, 0.19], [4.77, 8.84, 3.32], [3.32, 6.96, 1.81], [2.66, 10.86, 0.58], [5.14, 10.0, 10.33], [1.38, 2.34, 0.94], [9.08, 5.61, 8.41], [5.07, 9.59, 7.55], [5.31, 2.18, 4.9], [7.66, 3.7, 9.92], [8.72, 6.84, 4.74], [9.37, 1.01, 9.85], [7.25, 7.73, 7.16], [10.19, 3.71, 2.27], [0.09, 7.85, 8.63]]}}, "density": {"method": "The volume that VASP's r²SCAN+rVV10 gave after the learned potential's quench.", "known_error": "It was 4% from the measured density (root mean square) in 45 oxide glasses and dense films.", "g_per_cm3": 2.92}, "thermal_conductivity": {"method": "Calculated by the harmonic theory of Allen and Feldman, in r²SCAN+rVV10 without spin, by our plane-wave PAW DFT code. That relaxed the cell's atoms again at its volume, to 0.003 eV/Å, and found its force constants by perturbation theory, at 500 eV and Γ. They were interpolated to 4×4×4 wavevectors, with the long-ranged forces of the Born charges. A mode's diffusivity sums its couplings to the others by the heat flux, and we gave that sum's delta function a Gaussian's standard deviation of 1.4 meV, which is four spacings of the lower half of the modes. The modes have Bose–Einstein statistics, and the structure is frozen at every temperature. Anharmonicity, the long free paths of sound waves, any electrons' heat and a film's interfaces are left out.", "known_error": "It usually reads low, and it failed its check on films. For about 55 bulk oxide glasses at room temperature, it gave a median 0.8 of the measured value, and 0.65 to 1.1 for eight in ten. About a quarter of those were measured as diffusivities, which we multiplied by our own heat capacities. For 19 oxide and nitride films the median was 0.8 too, but that range was 0.5 to 1.6, and it predicted the changes between one laboratory's films no better than assuming none. In–Zn and In–Ga–Zn oxides read 0.45 to 0.75, and no oxide of Hf or Zr could be checked. Other temperatures are nearly unchecked, and the cold values can be much lower still, as Si₃N₄'s was at 100 K.", "at_300_k_w_per_m_k": 0.736, "along_x_y_and_z_at_300_k_w_per_m_k": [0.737, 0.751, 0.719], "by_temperature_w_per_m_k": {"100 K": 0.381, "150 K": 0.519, "200 K": 0.614, "250 K": 0.683, "300 K": 0.736, "400 K": 0.809, "500 K": 0.856, "600 K": 0.887}}, "dielectric_response": {"method": "Perturbation theory in r²SCAN+rVV10 by our DFT code, on a shifted 2×2×2 mesh, with the ions' part from the harmonic modes at Γ. One soft mode can dominate that part in a cell.", "known_error": "These weren't themselves checked against measurements. In 356 oxide cells both constants were a median 2% above those of a method in VASP, whose static constant erred by about 25% against measured oxides. That one was 1.6 to 1.8 times too high for five of nine films with much La or Zr, and only 0.4 to 0.6 of the four highest measured constants, those of Nb₂O₅, SrTa₂O₆, LaLuO₃ and a bismuth borate.", "electronic_dielectric_constant": 2.49, "static_dielectric_constant": 6.93, "mean_born_charges_e": {"K": 1.21, "La": 3.78, "Mg": 2.04, "O": -1.72, "Si": 3.19}}, "run_times": ["r²SCAN+rVV10 relaxation, perturbation theory with a field and Allen–Feldman sums in our DFT code (100 atoms): 493 s on 16 vCPUs (AMD EPYC)."]}